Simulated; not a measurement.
{"formula": "CaMg2Se3", "space_group": "Immm", "property": "electronic permittivity and Born charges", "method": {"name": "HSE06 perturbation theory, with the ions held, on the structure from r²SCAN", "program": "dft", "known_error": "In our tests of HSE06 on 19 crystals without moments, the electronic permittivity was typically 2% from the measured one, and at worst 35% too low."}, "notes": ["The indices and the reflectance, at normal incidence, hold well below the gap and above the vibrations, and the polarisability is by Clausius and Mossotti's relation. A single permittivity is a mean over directions, and the single index and the reflectance follow from the mean electronic permittivity. The principal indices are listed lowest first, and the birefringence is their spread.", "Tensors have x along a and y in the plane of a and b, and a Born tensor is that of the atom at its site's listed position, with a row for each direction of the field. An element's sites are numbered in the structure's order.", "The structure's stability wasn't tested in HSE06.", "The remaining notes are on the crystal's structure and ground state.", "The gap in r²SCAN is typically 20 to 30% too narrow, by our tests."], "caution": "Some of these results are doubtful; see the notes after them.", "values": {"electronic_permittivity": 5.6, "refractive_index": 2.37, "principal_refractive_indices": [2.361, 2.367, 2.374], "birefringence": 0.012, "reflectance_below_the_gap": 0.165, "electronic_polarisability_Å3_per_formula_unit": 19.5, "electronic_permittivity_tensor": [[5.58, 0, 0], [0, 5.63, 0], [0, 0, 5.6]], "born_charges_e": [{"site": "Ca", "mean": 2.32, "tensor": [[2.24, 0, 0], [0, 2.27, 0], [0, 0, 2.45]]}, {"site": "Mg", "mean": 2.48, "tensor": [[2.51, 0, 0], [0, 2.51, 0], [0, 0, 2.43]]}, {"site": "Se1", "mean": -2.45, "tensor": [[-2.55, 0, 0], [0, -2.31, 0], [0, 0, -2.49]]}, {"site": "Se2", "mean": -2.41, "tensor": [[-2.35, 0, 0], [0, -2.49, 0], [0, 0, -2.4]]}]}, "structure": {"cell": {"a": 3.962, "b": 5.699, "c": 11.921}, "sites": [["Ca", "2a", 0, 0, 0], ["Mg", "4i", 0, 0, 0.333], ["Se", "2d", 0.5, 0, 0.5], ["Se", "4j", 0.5, 0, 0.1786]], "relaxed_in": "r²SCAN", "starting_structure": "a calculated one from the Alexandria database"}, "ground_state": {"method": "r²SCAN", "program": "dft", "energy_above_hull_meV_per_atom": 38, "magnetic_order": "none"}, "notes_on_the_results": {"notes": ["Those differ slightly, which adds to the error of any difference between the runs, and can by itself fail a check.", "The field's k-mesh was a little too coarse. So HSE06's response is corrected by two thirds of the change that r²SCAN shows from that mesh to a converged one, since HSE06's electronic permittivity changed by about that share in our tests. Uncorrected, the mean electronic permittivity is 5.52."]}, "run_times": {"this_property": ["HSE06 single point (6 atoms, 45 k-points): 8 s on 16 vCPUs (AMD EPYC).", "HSE06 DFPT permittivity and Born charges with their ground state (6 atoms, 45 k-points): 6.2 min on 16 vCPUs (AMD EPYC).", "r²SCAN DFPT permittivity and Born charges with their ground state (6 atoms, 45 k-points): 60 s on 4 vCPUs (AMD EPYC).", "r²SCAN DFPT permittivity and Born charges with their ground state (6 atoms, 120 k-points, further k-points of its own for the field's response): 17 s on 16 vCPUs (AMD EPYC).", "Together these used 1.8 vCPU-hours."]}}